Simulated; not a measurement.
{"formula": "Y3NiZn3Ge2", "space_group": "P-62m", "property": "relaxed structure and formation energy", "method": {"name": "r²SCAN", "program": "dft", "known_error": "On alloys and other crystals with few anions or none in our tests, it missed measured formation enthalpies by 0.05 eV per atom and volumes by 1.5% on average. Its competing phases and elements may have used any of our builds. Put on one zero, their energies agreed within 0.13 meV per atom in nine of ten, but about one magnetic run in fifty ended in another state."}, "notes": ["A learned potential took the relaxation's first steps, and DFT finished it. No distortion of lower symmetry was looked for, except any that an order of spins or orbitals brings, so the crystal may be unstable against one.", "The hull is built from a list of measured and predicted phases of these elements, in the same method. Most of those were relaxed by a learned potential and then loosely by DFT, which in a few left the potential's cell as it was.", "In our tests the cohesive energies of 22 transition metals missed by 0.4 eV per atom on average, and a compound carries its elements' errors in proportion.", "The states at the Fermi level are averaged over about 0.1 eV.", "Our list of phases has no other structure of this formula, so none was compared."], "structure": {"cell": {"a": 6.829, "c": 4.211}, "sites": [["Y", "3f", 0.403, 0, 0], ["Ni", "1a", 0, 0, 0], ["Zn", "3g", 0.7729, 0, 0.5], ["Ge", "2d", "1/3", "2/3", 0.5]], "relaxed_in": "r²SCAN", "before_relaxation": {"source": "a calculated one, made by putting other elements into a structure from the Materials Project or the Crystallography Open Database and relaxing it with the learned potential PET-OMat", "space_group": "P-62m", "cell": {"a": 6.927, "c": 4.176}, "sites": [["Y", "3f", 0.4073, 0, 0], ["Ni", "1a", 0, 0, 0], ["Zn", "3g", 0.77, 0, 0.5], ["Ge", "2d", "1/3", "2/3", 0.5]]}}, "values": {"formation_energy_eV_per_atom": -0.706, "energy_above_hull_meV_per_atom": 0, "cohesive_energy_eV_per_atom": 3.95, "band_gap_eV": 0.0, "states_at_fermi_level_per_eV_per_atom": 0.36, "unenhanced_sommerfeld_coefficient_mJ_per_K2_per_mol_of_atoms": 0.86, "density_g_per_cm3": 6.51, "volume_Å3_per_atom": 18.9, "magnetic_order": "none", "dimensions_of_bonding": 3, "is_polar": false, "nearest_neighbours_Å": {"Ni–Zn": 2.62, "Zn–Ge": 2.71, "Y–Ni": 2.75}, "neighbours": {"Y": "1 Ni at 2.75 Å, 4 Ge at 2.96 Å, 6 Zn (4 at 3.19 and 2 at 3.29 Å) and 4 Y at 3.60 Å", "Ni": "6 Zn at 2.62 Å and 3 Y at 2.75 Å", "Zn": "2 Ni at 2.62 Å, 2 Zn at 2.69 Å, 2 Ge at 2.71 Å and 6 Y (4 at 3.19 and 2 at 3.29 Å)", "Ge": "3 Zn at 2.71 Å and 6 Y at 2.96 Å"}, "shortest_distances_of_other_pairs_Å": {"Ge–Ge": 3.94}, "lowest_mixture_of_other_formulas": [{"formula": "Y2Zn5Ge", "space_group": "Cmcm", "share_of_atoms": 0.421, "formation_energy_eV_per_atom": -0.537, "structure_is_from": "Alexandria"}, {"formula": "Y4Ge3", "space_group": "I-43d", "share_of_atoms": 0.246, "formation_energy_eV_per_atom": -1.013, "structure_is_by_analogy": true}, {"formula": "YNiGe", "space_group": "Pnma", "share_of_atoms": 0.193, "formation_energy_eV_per_atom": -0.831, "structure_is_from": "the Materials Project"}, {"formula": "YNi2Zn3", "space_group": "P6/mmm", "share_of_atoms": 0.14, "formation_energy_eV_per_atom": -0.407, "structure_is_by_analogy": true}], "energy_above_that_mixture_meV_per_atom": -14}, "notes_on_the_results": {"notes": ["The formation energy is relative to hcp Y (ferromagnetic in r²SCAN, unlike the real metal; the moments lower that metal by about 40 meV per Y atom), ferromagnetic fcc Ni, hcp Zn and diamond Ge.", "No lower state came from starting with parallel spins."]}, "run_times": {"relaxation_and_ground_state": ["The learned potential PET-OMat, first guess at the structure, which DFT may not use (9 atoms): 8 s on 4 vCPUs (AMD EPYC).", "r²SCAN single point, 5 runs (9 atoms): from 9 s (96 k-points, spin-polarised) to 28 s (768 k-points) on 4 vCPUs, summing to 76 s.", "r²SCAN relaxation (9 atoms, 324 k-points, 7 steps): 17 s on 4 vCPUs (AMD EPYC 9R45).", "r²SCAN single point with band energies (9 atoms, 360 k-points, bands at 134 k-points): 29 s on 4 vCPUs (Intel Xeon 6975P-C).", "Together these used 8.7 vCPU-minutes."]}}